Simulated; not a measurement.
{"film": "Ru", "face": "Ru(10-11)", "precursor": "Ru(Me-amd)2(CO)2", "co_reactants": ["B2H6"], "abbreviations": {"HMe-amd": "N,N'-dimethylacetamidine, C4H10N2", "Me-amd": "N,N'-dimethylacetamidinate, C4H9N2"}, "about": "A calculated cycle of thermal atomic layer deposition (ALD), in growth on one face of the film itself, so it says nothing of nucleation on another material. Its values are calculated, and use a measurement only where they say so. The precursor and the process may never have been tried, and volatility wasn't calculated. * marks an adsorbed species, (g) a gas and (s) a solid. Formulas show which atoms are joined, and no multiple bonds.", "caveat": "In rev-vdW-DF2's tests of this slab with Cl, CO and an adatom, a finer k-mesh than the energies' moved an energy of adsorption by up to 0.02 eV (1.0%), a wider cell (where the site was the same) by 0.008 eV (0.4%), and more held layers by 0.09 eV (4.8%), where the percentages are of those energies' mean size.", "series": ["Thermal ALD on Ru(10-11) with B2H6, in which the metal's precursor changes", "Thermal ALD on Ru(10-11) from Ru(Me-amd)2(CO)2, in which the co-reactant changes", "Thermal ALD from Ru(Me-amd)2(CO)2 and B2H6, in which the film or its face changes"], "conditions": "Ru(Me-amd)2(CO)2 at 10 Pa for 2 s, then B2H6 at 100 Pa for 10 s, each followed by 5 s in vacuum. Single BH3 units are in equilibrium with larger molecules, which are taken to land as such units with no barrier.", "method": {"slab": "The slab was cut from the crystal at rev-vdW-DF2's lattice (a = 2.711, c = 4.276 Å), and is 6.5 Å thick, with its lowest 50% of atoms held. In rev-vdW-DF2 its surface energy is 10% above that of the lowest face that was tried, (0001).", "dft": "Plane-wave PAW DFT in our DFT code. Each adsorbed fragment and each step was calculated alone on a slab about 11 to 14 Å wide. Learned potentials proposed poses and paths, and rev-vdW-DF2 gave the structures and the adsorbates' harmonic vibrations. r²SCAN+rVV10, optB88-vdW and RPBE are single points on those. optB88-vdW is close kin to rev-vdW-DF2, so their agreement shows little. RPBE has no dispersion, and can leave a molecule unbound on those structures, which acts as a false barrier to its landing, so its kinetics means little for bulky precursors.", "network": "The steps were listed by rule: the loss of each ligand, the scissions of small fragments, chosen transfers of H and of ligands, and the ways to volatile products. A step outside that list may be faster. A metal complex or silane that any of our cycles doses is taken only in the pose in which it lands, even where a step makes it on the face. Some have a form that is lower by 0.2 to about 2 eV, so such a step can be far too slow. A larger ligand breaks down only by the one or two routes that a rough search with the learned potential PET-MAD found easiest, and takes H in one order. That choice matters: for one Ru precursor, adding other cycles' carbon fragments cut the growth 7 to 600 times, and the precursor's own deposition thousands of times.", "rates": "Harmonic transition-state theory, on the adsorbates' own modes less a saddle's lowest, with those under 50 cm⁻¹ raised to that, and ideal gases with their full entropy. There's no tunnelling, and equivalent paths count once. Diffusion and a molecule's landing in its adsorbed state are assumed to have no barrier. An atom joins or leaves a solid, with no barrier, as a bare adatom. On a flat face a lone one usually lies well above the solid, so the last ligand may leave more easily at a real step or island. A metal atom can also do so with one of the face's O, as at a kink, and in a further run with one halogen. Either can give etching, which may or may not be real. Where DFT's layers of a compound film's own elements, or of Al or Zn, gather into islands, atoms also pass straight between those and the solids, which can speed etching as well as growth, though a step's values are a lone adatom's. Other atoms first have to leave theirs.", "simulation": "Our own mean-field rate equations, with 15 sites a nm² and nothing fitted to measurements, ran from the clean face for up to 100 cycles. Residues can go on building up for thousands, so even a growth that isn't marked as still changing may later fall, or stop. By-products never return, one with a metal, Si or B but no C or H leaves no faster than its vapour pressure in that functional allows (where it isn't also a reactant, and the calculated solids and 100 Pa of O2 can make it up; RPBE's is often many powers of ten above the others', and can give false etching), and the face keeps its structure. In a cycle, residues stay on top and block the face, and a solid that their chemical potentials favour is only noted. The precursor was also run by itself, on the steps that all its cycles on this face share, and once more with its metal's carbides, nitrides, oxides and phosphides free to grow and one atomic layer of the film within reach. Any carbon of its own can also become graphite, with no barrier, in a third such run, and in no other. In those three its own O, and its N except on a nitride, are crowded as its other fragments are. No other solid has a surface of its own, so the model can miss the growth of an oxide that ends a real window. The cycles ended sooner only where they repeated exactly, or were very slow to integrate. Any others are marked as still changing if their deposit varied by over 5% plus 0.005 atoms a nm² in the last 30, unless they swing. A swing's mean can depend on the time steps. Si or B that nothing takes up stays adsorbed, so its dose limits itself by assumption. Bare foreign adatoms that are under 1e-20 a site name no solid, unless the face also holds islands of them, or bare carbon chains.", "crowding": "A fragment's binding weakens as in DFT's layers of it, or of one with the same two or more atoms other than H, and steeply beyond the densest, which a small cell can make too sharp for a large ligand. Any other, and NH3, is raised by the layer's spreading pressure times its van der Waals footprint, and if it's volatile by at most its binding. Any attraction in DFT's layers is left out, unless single atoms gather into islands. A gas with a calculated vapour pressure counts as volatile above 1e-4 Pa, a sharp switch that can itself start or stop the growth. Only this cycle's own layers lend their curves, so another cycle on this face may crowd the same fragment differently. A molecule that may lie on top of the layer takes almost no room, so one that evaporates slowly can pile up past a layer. A metal complex's saddle is raised as its reactants are, and any other by the mean of its two sides. There are no hydrogen bonds between unlike species, so NH3 and H2O are hindered too much. In 5678 of our rev-vdW-DF2 calculations of a fragment or a saddle in a layer of another, made after this rule was chosen, the mean rise was 0.52 eV, and 0.80 eV by this rule, whose mean error was 0.50 eV (77% of the rises' mean size). 40% of those layers were of O, CO, Cl or F, and 75% on pure metals. A full layer can jam, since a step's products need their whole size in it, which can give a false lack of growth. Growth can be very sensitive to those sizes: making one residue 7% smaller cut one cycle's a hundredfold, and giving fragments that differ only in H their own sizes, in place of one, moved some onsets by over 200 K, in several functionals alike. The model also assumes that H crowds only H, that bare metal atoms crowd only each other, that a co-reactant's own O, N, halogen, Si, B, Al or Zn species crowd only each other (but for O beside a halide or oxide precursor), and that all the rest crowd each other. In DFT's layers those groups do crowd each other. The assumption stands in for a real layer's defects and for reactions on top of it, so the groups' amounts can add up to more than a real face holds. One further run has a single group. Where a layer was calculated in two cells, and its lone fragment binds more strongly in the wider one than in the narrower, that gain is left out, as is any smaller repulsion. B with one or two H or halogens and no layer of its own is assumed to be crowded as B is, since by its footprint a full layer of B could never leave."}, "checks_against_measurements": ["This model missed our pass mark against published processes (70% of each outcome right, and temperatures within 50 K, better than guessing their median and 75% in order). So did an earlier version, whose cases guided its changes. It ran at its own doses, on flat faces, and is fitted to no case, but wasn't built blind to any. Growth counted, self-limited or not, at any temperature that the paper tried, unless one foreign solid stayed favoured. The figures are rev-vdW-DF2's. Its new cases are too few for a pass. Of 6 processes that grew the metal, it grew it in 3, but all of those are just old cases with one more dose. In 6 that grew an oxide or a nitride, it grew no metal, but nothing else either. For 7 precursors, its temperatures of decomposition were a mean 219 K from the published ones (42% of the absolute temperature; +162 K with its sign), or 120 K (23%; +40 K) if their carbon can become graphite, against 85 K for guessing their median. Many of the published ones are only upper bounds, and one is disputed. On the old cases, which are no test of the changes, it grew the metal in 19 of the 24 that did (RPBE in 4, and rev-vdW-DF2 in 2 if every adsorbate crowds every other), and wrongly in 3 of the 11 that didn't. It was off by 78 K (16%; +58 K) in 18 lowest reported temperatures of growth, against 47 K for guessing, and by 267 K (50%; +255 K) in 8 of decomposition, or 126 K (24%; +37 K) with graphite, against 86 K. Temperatures outside 50 to 650 °C count as those ends, and without graphite 9 of the 15 precursors didn't decompose below 650 °C. Most of the processes that grew the metal burn the ligands of Ru, Rh or Ir, and none confirms the model's growth from a chloride, or of a silicide or an aluminide.", "The model also missed our pass mark on published processes for Co, Cu, Ni, Pt, W and four nitrides, with no silicide or aluminide among them. They were listed beforehand, but the model was then changed after runs on closely related cycles, and a few weren't calculated. In rev-vdW-DF2 it grew the metal in 13 of 15 that did (7 if every adsorbate crowds every other, and 4 in RPBE), though two of those were only a Cu precursor's own decomposition. The count stayed at 13 until more of nitrogen's steps were added, which made it 14, but that came after these results had been seen, so the gain is no test. It grew the metal in just 2 of 12 more that had been set aside as poorer tests. It grew a conducting nitride in 2 of 10 that did, and only from 450 °C. Of 28 that gave an oxide, another nitride or nothing, it wrongly grew the conductor in 11 (4 with that crowding), and nothing in 14. With O₂ or O₃ as the only co-reactant, all 12 processes of Co, Cu, Ni and W really gave oxides, but it gave the metal in 7. It was off by a mean 122 K (23% of the absolute temperature; +89 K with its sign) in 11 lowest reported temperatures of growth, most of all on the nitrides, against 79 K for guessing their median. In 11 temperatures of decomposition, many only bounds and none on Cu or Ni, it was off by 264 K (51%; +264 K), or 135 K (26%; +84 K) with graphite, against 66 K. Those figures count as 650 °C the 2 that didn't grow below that, and the 7 that didn't decompose (1 with graphite).", "Against the tabulated enthalpies of 26 whole reactions of 12 precursors (halides, carbonyls and RuO₄), for each molecule of precursor, the mean absolute error was 1.57 eV (47% of the mean size) in rev-vdW-DF2, 1.59 (47%) in r²SCAN+rVV10, 1.94 (57%) in optB88-vdW and 1.76 (52%) in RPBE. Every one was too far uphill in every method, so the methods' spread doesn't show this error. VASP repeated three of them in all but RPBE, and was a further 0.05 to 0.36 eV uphill (2% to 13% of the error). In rev-vdW-DF2, 93 differences between them of over 0.3 eV (5.1 on average) were 15% off, and 95% had the right sign. So rev-vdW-DF2 missed our pass mark (0.5 eV and 15%). For 3 that burn two precursors' ligands, the mean absolute error was 5.53 eV (8.9% of the mean size) in rev-vdW-DF2, 4.46 (7.1%) in r²SCAN+rVV10, 5.67 (9.1%) in optB88-vdW and 4.88 (7.8%) in RPBE. So rev-vdW-DF2 missed our pass mark (the same).", "Against 15 barriers of small molecules on Ru, Rh, Ir and NiAl, derived from measurements (three are those of functionals that match molecular beams, one of them RPBE), the mean absolute error was 0.41 eV (46% of the mean size) in rev-vdW-DF2, 0.50 (55%) in r²SCAN+rVV10, 0.35 (39%) in optB88-vdW and 0.16 (18%) in RPBE. On average rev-vdW-DF2 put the 7 from the gas 0.56 eV (77%) too low, the 5 splittings on the surface 0.29 eV (31%) too low and the 3 recombinations 0.28 eV (22%) too high. In rev-vdW-DF2, 29 differences between them of over 0.2 eV (0.87 on average) were 58% off, and 86% had the right sign. So rev-vdW-DF2 missed our pass mark (0.2 eV and 25%, with differences under 50% off and 85% right in sign). RPBE met it. Trends between faces are barely tested. No measured case had a halogen, a precursor or a large ligand, or was on Mo or a silicide.", "Against 9 binding energies of H, O and small molecules on Ru, Rh and Ir, derived from measurements, the mean absolute error was 0.33 eV (29% of the mean size) in rev-vdW-DF2, 0.49 (43%) in r²SCAN+rVV10, 0.33 (29%) in optB88-vdW and 0.29 (25%) in RPBE. In rev-vdW-DF2, all of them were too strong. RPBE's error is mostly that of NH₃ and two alkanes, which it binds too weakly or not at all. In rev-vdW-DF2, 7 differences between them of over 0.2 eV (0.61 on average) were 25% off, and 100% had the right sign. So rev-vdW-DF2 missed our pass mark (0.2 eV and 25%, with differences under 50% off and 85% right in sign). Trends between faces are barely tested. No measured case had a halogen, a precursor or a large ligand, or was on Mo or a compound."], "this_network": {"fragments": 91, "steps": {"with a saddle": 141, "with no saddle on their lowest proposed path": 3, "with an estimated top": 1}, "layers": 19}, "how_steps_are_given": "Each functional's list is the reaction energy and the barrier (electronic, in eV), and log10 of the rate constant per second at 200, 300 and 400 °C. All are for the bare face, and count from reactants that lie apart, so crowding changes them. A rate is the constant times each reactant's coverage, and a landing's is for one site at its dose's pressure. The bonds and the prefactor are rev-vdW-DF2's, and the prefactor goes with the electronic barrier at 300 °C. The lists of fastest steps rank only scissions, chosen transfers and desorption, and not additions or most other reverse steps, which may be faster.", "cycle": {"simulation": "rev-vdW-DF2's at 400 °C", "outcome": "no growth of Ru, with solid B favoured", "route": "A closed route for one unit of film, which doesn't run at any useful rate. It's pieced together from the commonest steps in any of that simulation's cycles, with a preference for taking up a co-reactant and for ordinary by-products.", "net": {"reaction": "Ru(Me-amd)2(CO)2(g) + 2 BH3(g) → Ru(s) + 2 BH2N(C(CH3)(NCH3))(CH3)(g) + 2 CO(g) + H2(g)", "electronic energy, and free energy at 200, 300 and 400 °C with each gas at 1 bar, in eV": {"rev-vdW-DF2": [-1.46, -2.79, -3.04, -3.3], "r²SCAN+rVV10": [-1.22, -2.55, -2.81, -3.06], "optB88-vdW": [-1.24, -2.57, -2.82, -3.08], "RPBE": [-1.71, -3.03, -3.29, -3.54]}, "agreement": "The functionals agree on the sign at 300 °C, where they differ by up to 0.48 eV, or 16% of its mean size.", "by_other_methods": {"about": "Enthalpy at 298 K, partly from measurement. The gases and the solid's free atoms are in each method, in Gaussians, with rev-vdW-DF2's vibrations. The atoms condense by their elements' measured enthalpies of sublimation (CRC Handbook, 2000), and a compound forms from its elements in rev-vdW-DF2. It has no spin–orbit coupling, whose lowering of a heavy atom would put deposition further downhill. No rate or simulation uses it. Against the tabulated enthalpies of 12 reductions of gaseous halides and oxides by H₂, the mean absolute error was 0.46 eV (20% of the mean size) in ωB97M-V, 0.55 (23%) in ωB97M(2) and 0.35 (15%) in CCSD(T). So ωB97M-V missed our pass mark (0.5 eV and 15%). On the 26 reactions by which the slabs' methods were checked, the mean absolute error was 0.72 eV (21% of the mean size) in ωB97M-V, 0.85 (25%) in ωB97M(2) and 0.32 (9.4%) in CCSD(T). On the 3 that burn ligands, the mean absolute error was 1.68 eV (2.7% of the mean size) in ωB97M-V, 1.68 (2.7%) in ωB97M(2) and 0.32 (2.1%) in CCSD(T) (on the 1 that gave a value). No scored case had Rh or Ir.", "enthalpy_at_25_°C_eV": {"CCSD(T)": -1.79, "ωB97M-V": -2.43, "ωB97M(2)": -1.59}}}, "doses": [{"dose": "Ru(Me-amd)2(CO)2", "sum": "Ru(Me-amd)2(CO)2(g) + 4 CHC* + 2 B* → Ru(s) + 2 BH2N(C(CH3)(NCH3))(CH3)(g) + 2 CO(g) + 4 C2*", "steps": [{"step": "Ru(Me-amd)2(CO)2(g) → Ru(Me-amd)2(CO)2*", "rev-vdW-DF2": [-5.37, 0.0, 3.6, 3.6, 3.6], "r²SCAN+rVV10": [-6.16, 0.0, 3.6, 3.6, 3.6], "optB88-vdW": [-5.21, 0.0, 3.6, 3.6, 3.6], "RPBE": [-1.3, 0.0, 3.6, 3.5, 1.8]}, {"step": "Ru(Me-amd)2(CO)2* → Ru(Me-amd)2(CO)* + CO*", "note": "Its lowest proposed path had no saddle. Any further barrier is the height of a pose on that path over the lowest one.", "rev-vdW-DF2": [-0.94, 0.0, 13.0, 13.1, 13.1], "r²SCAN+rVV10": [-0.96, 0.0, 13.0, 13.1, 13.1], "optB88-vdW": [-0.87, 0.0, 13.0, 13.1, 13.1], "RPBE": [-1.05, 0.0, 13.0, 13.1, 13.1], "log10_prefactor": 13.1}, {"step": "Ru(Me-amd)2(CO)* → Ru(Me-amd)(CO)* + Me-amd*", "rev-vdW-DF2": [-0.58, 0.61, 7.5, 8.6, 9.5], "r²SCAN+rVV10": [-0.67, 0.63, 7.2, 8.4, 9.3], "optB88-vdW": [-0.41, 0.55, 8.1, 9.2, 9.9], "RPBE": [-0.35, 0.41, 9.7, 10.4, 11.0], "bonds_at_the_saddle": "Ru–N 2.52 Å", "log10_prefactor": 14.0}, {"step": "Ru(Me-amd)(CO)* → Ru(CO)* + Me-amd*", "rev-vdW-DF2": [-0.22, 0.49, 9.4, 10.4, 11.0], "r²SCAN+rVV10": [-0.22, 0.52, 9.2, 10.1, 10.8], "optB88-vdW": [-0.24, 0.38, 10.6, 11.3, 11.8], "RPBE": [-0.49, 0.08, 13.0, 13.1, 13.1], "bonds_at_the_saddle": "Ru–N 2.97 Å", "log10_prefactor": 14.7}, {"step": "Ru(CO)* → Ru* + CO*", "rev-vdW-DF2": [-0.08, 0.18, 10.7, 11.1, 11.4], "r²SCAN+rVV10": [-0.01, 0.2, 10.5, 10.9, 11.2], "optB88-vdW": [-0.09, 0.08, 11.8, 12.0, 12.1], "RPBE": [-0.09, 0.04, 12.2, 12.3, 12.4], "bonds_at_the_saddle": "Ru–C 2.91 Å", "log10_prefactor": 12.7}, {"step": "CHC* → C2* + H*", "times": "4", "rev-vdW-DF2": [0.4, 1.44, -0.4, 2.0, 3.7], "r²SCAN+rVV10": [1.44, -0.4, 2.0, 3.7], "optB88-vdW": [0.47, 1.51, -1.2, 1.3, 3.1], "RPBE": [0.49, 1.49, -1.0, 1.5, 3.3], "bonds_at_the_saddle": "C–H 1.46 Å", "log10_prefactor": 14.6}, {"step": "CO* → CO(g)", "times": "2", "rev-vdW-DF2": [2.19, 2.19, -6.9, -2.9, -0.2], "r²SCAN+rVV10": [2.37, 2.37, -8.8, -4.5, -1.5], "optB88-vdW": [2.07, 2.07, -5.6, -1.8, 0.7], "RPBE": [1.63, 1.63, -0.9, 2.0, 4.0], "log10_prefactor": 16.3}, {"step": "B* + H* → BH*", "times": "2", "rev-vdW-DF2": [0.46, 0.55, 7.5, 8.5, 9.2], "r²SCAN+rVV10": [0.6, 0.6, 6.7, 8.0, 8.8], "optB88-vdW": [0.36, 0.55, 7.4, 8.4, 9.2], "RPBE": [0.37, 0.55, 7.5, 8.5, 9.2], "bonds_at_the_saddle": "B–H 1.70 Å", "log10_prefactor": 13.3}, {"step": "BH* + H* → BH2*", "times": "2", "rev-vdW-DF2": [0.4, 0.47, 8.0, 8.9, 9.5], "r²SCAN+rVV10": [0.45, 0.53, 7.4, 8.4, 9.1], "optB88-vdW": [0.41, 0.47, 8.1, 9.0, 9.6], "RPBE": [0.42, 0.46, 8.1, 9.0, 9.6], "bonds_at_the_saddle": "B–H 1.75 Å", "log10_prefactor": 13.0}, {"step": "Me-amd* + BH2* → BH2N(C(CH3)(NCH3))(CH3)*", "times": "2", "rev-vdW-DF2": [0.02, 1.15, 0.7, 2.8, 4.3], "r²SCAN+rVV10": [0.13, 1.29, -0.8, 1.6, 3.3], "optB88-vdW": [-0.02, 1.14, 0.8, 2.9, 4.4], "RPBE": [0.07, 1.18, 0.4, 2.6, 4.1], "bonds_at_the_saddle": "B–N 2.35 Å", "log10_prefactor": 12.9}, {"step": "BH2N(C(CH3)(NCH3))(CH3)* → BH2N(C(CH3)(NCH3))(CH3)(g)", "times": "2", "rev-vdW-DF2": [3.79, 3.79, -20.5, -13.4, -8.4], "r²SCAN+rVV10": [4.32, 4.32, -26.2, -18.1, -12.4], "optB88-vdW": [3.57, 3.57, -18.2, -11.5, -6.8], "RPBE": [1.63, 1.63, 2.4, 5.5, 7.7], "log10_prefactor": 19.9}, {"step": "Ru* → Ru(s)", "reaction_energy_eV": {"rev-vdW-DF2": -0.82, "r²SCAN+rVV10": -0.86, "optB88-vdW": -0.75, "RPBE": -0.7}}]}, {"dose": "B2H6", "sum": "2 BH3(g) + 4 C2* → H2(g) + 4 CHC* + 2 B*", "steps": [{"step": "BH3(g) → BH3*", "times": "2", "rev-vdW-DF2": [-3.01, 0.0, 0.8, 2.4, 3.6], "r²SCAN+rVV10": [-3.31, 0.0, 0.1, 1.9, 3.2], "optB88-vdW": [-2.79, 0.0, 1.4, 2.9, 4.0], "RPBE": [-2.42, 0.0, 1.3, 2.9, 4.0]}, {"step": "BH3* → BH2* + H*", "times": "2", "rev-vdW-DF2": [-0.38, 0.16, 12.8, 12.9, 13.1], "r²SCAN+rVV10": [-0.48, 0.12, 13.0, 13.1, 13.1], "optB88-vdW": [-0.26, 0.24, 11.9, 12.2, 12.5], "RPBE": [-0.3, 0.21, 12.2, 12.5, 12.7], "bonds_at_the_saddle": "B–H 1.65 Å", "log10_prefactor": 14.3}, {"step": "BH2* → BH* + H*", "times": "2", "rev-vdW-DF2": [-0.4, 0.07, 12.3, 12.5, 12.6], "r²SCAN+rVV10": [-0.45, 0.08, 12.2, 12.4, 12.5], "optB88-vdW": [-0.41, 0.05, 12.5, 12.6, 12.7], "RPBE": [-0.42, 0.04, 12.7, 12.8, 12.8], "bonds_at_the_saddle": "B–H 1.75 Å", "log10_prefactor": 13.1}, {"step": "BH* → B* + H*", "times": "2", "rev-vdW-DF2": [-0.46, 0.09, 12.3, 12.3, 12.4], "r²SCAN+rVV10": [-0.6, 0.0, 13.0, 13.1, 13.1], "optB88-vdW": [-0.36, 0.19, 11.2, 11.4, 11.6], "RPBE": [-0.37, 0.18, 11.4, 11.6, 11.8], "bonds_at_the_saddle": "B–H 1.70 Å", "log10_prefactor": 13.2}, {"step": "C2* + H* → CHC*", "times": "4", "rev-vdW-DF2": [-0.4, 1.03, 2.8, 4.6, 6.0], "r²SCAN+rVV10": [1.13, 1.7, 3.8, 5.3], "optB88-vdW": [-0.47, 1.04, 2.6, 4.5, 5.9], "RPBE": [-0.49, 1.01, 3.0, 4.9, 6.2], "bonds_at_the_saddle": "C–H 1.46 Å", "log10_prefactor": 13.7}, {"step": "2 H* → H2*, with no saddle by assumption", "note": "Many starts of H2* fell apart as they relaxed on the learned potential PET-MAD, so the simulation lets it split and rejoin with no saddle, beside any path that has one. DFT didn't test that.", "reaction_energy_eV": {"rev-vdW-DF2": 0.81, "r²SCAN+rVV10": 0.92, "optB88-vdW": 0.74, "RPBE": 0.74}}, {"step": "H2* → H2(g)", "rev-vdW-DF2": [0.53, 0.53, 9.0, 9.9, 10.5], "r²SCAN+rVV10": [0.68, 0.68, 7.4, 8.6, 9.4], "optB88-vdW": [0.47, 0.47, 9.6, 10.4, 10.9], "RPBE": [0.32, 0.32, 11.3, 11.8, 12.1], "log10_prefactor": 14.6}]}]}, "competing_reactions": {"fastest_steps_of_each_reactant_and_ligand": {"Ru(Me-amd)2(CO)2*": [{"step": "Ru(Me-amd)2(CO)2* → Ru(Me-amd)2(CO)* + CO*", "values": "as above"}, {"step": "Ru(Me-amd)2(CO)2* → Ru(CH3NC(CH2)NCH3)(Me-amd)(CO)2* + H*", "rev-vdW-DF2": [-0.53, 11.3, 11.6, 11.9], "r²SCAN+rVV10": [-0.73, 0.27, 11.7, 12.0, 12.2], "optB88-vdW": [-0.32, 0.41, 10.2, 10.7, 11.1], "RPBE": [-0.1, 0.39, 10.4, 10.9, 11.3], "bonds_at_the_saddle": "C–H 1.40 Å", "log10_prefactor": 14.4}, {"step": "Ru(Me-amd)2(CO)2* → Ru(Me-amd)(CO)2* + Me-amd*", "rev-vdW-DF2": [-1.23, 0.22, 11.0, 11.4, 11.7], "r²SCAN+rVV10": [-1.27, 0.21, 11.2, 11.5, 11.8], "optB88-vdW": [-1.12, 0.23, 11.0, 11.4, 11.7], "RPBE": [-1.43, 0.18, 11.5, 11.8, 12.0], "bonds_at_the_saddle": "Ru–N 2.71 Å", "log10_prefactor": 13.4}, {"step": "Ru(Me-amd)2(CO)2* → Ru(Me-amd)2(CO)2(g)", "rev-vdW-DF2": [5.37, 5.37, -32.7, -22.6, -15.6], "r²SCAN+rVV10": [6.16, 6.16, -41.1, -29.6, -21.5], "optB88-vdW": [5.21, 5.21, -31.0, -21.2, -14.4], "RPBE": [1.3, 1.3, 10.7, 13.1, 13.1], "log10_prefactor": 24.6}], "BH3*": [{"step": "BH3* → BH2* + H*", "values": "as above"}, {"step": "BH3* → BH3(g)", "rev-vdW-DF2": [3.01, 3.01, -15.3, -9.7, -5.8], "r²SCAN+rVV10": [3.31, 3.31, -18.4, -12.3, -8.0], "optB88-vdW": [2.79, 2.79, -12.9, -7.8, -4.1], "RPBE": [2.42, 2.42, -9.0, -4.5, -1.4], "log10_prefactor": 16.8}], "Me-amd*": [{"step": "Me-amd* → CH3NC(CH2)NCH3* + H*", "rev-vdW-DF2": [-0.18, 0.63, 7.6, 8.5, 9.1], "r²SCAN+rVV10": [-0.24, 0.64, 7.5, 8.4, 9.1], "optB88-vdW": [-0.06, 0.76, 6.3, 7.4, 8.2], "RPBE": [0.03, 0.82, 5.6, 6.9, 7.8], "bonds_at_the_saddle": "C–H 1.42 Å", "log10_prefactor": 14.1}, {"step": "Me-amd* → CH3NC(CH3)NCH2* + H*", "rev-vdW-DF2": [-0.33, 0.66, 7.1, 8.1, 8.8], "r²SCAN+rVV10": [-0.37, 0.66, 7.1, 8.1, 8.8], "optB88-vdW": [-0.25, 0.76, 6.0, 7.2, 8.1], "RPBE": [-0.38, 0.79, 5.7, 6.9, 7.8], "bonds_at_the_saddle": "C–H 1.46 Å", "log10_prefactor": 13.9}], "CO*": [{"step": "CO* → C* + O*", "rev-vdW-DF2": [-0.78, 1.51, -3.3, -0.5, 1.4], "r²SCAN+rVV10": [-0.95, 1.5, -3.2, -0.5, 1.4], "optB88-vdW": [-0.69, 1.59, -4.1, -1.3, 0.8], "RPBE": [-0.52, 1.73, -5.6, -2.5, -0.3], "bonds_at_the_saddle": "C–O 1.76 Å", "log10_prefactor": 12.7}, {"step": "CO* → CO(g)", "values": "as above"}]}, "the_precursor_alone": {"about": "One dose and purge of the precursor on the clean face at 400 °C, in rev-vdW-DF2's simulation.", "gases_given_off_less_taken_up_per_nm2": {"H2(g)": 23, "HCN(g)": 13, "CO(g)": 6.7, "Ru(Me-amd)2(CO)2(g)": -3.3}, "left_on_each_nm2": {"C2*": 6.0, "C*": 1.3, "CHC*": 0.058}, "one_of_its_routes": "Ru(Me-amd)2(CO)2(g) → Ru(s) + 4 HCN(g) + 2 CO(g) + 7 H2(g) + 2 C2*", "steps": [{"step": "Ru(Me-amd)2(CO)2(g) → Ru(Me-amd)2(CO)2*", "values": "as above"}, {"step": "Ru(Me-amd)2(CO)2* → Ru(Me-amd)2(CO)* + CO*", "values": "as above"}, {"step": "Ru(Me-amd)2(CO)* → Ru(Me-amd)2* + CO*", "rev-vdW-DF2": [-0.59, 0.25, 10.6, 11.1, 11.4], "r²SCAN+rVV10": [-0.57, 0.25, 10.6, 11.1, 11.4], "optB88-vdW": [-0.44, 0.26, 10.6, 11.0, 11.4], "RPBE": [-0.38, 0.22, 10.9, 11.3, 11.6], "bonds_at_the_saddle": "Ru–C 2.80 Å", "log10_prefactor": 13.3}, {"step": "Ru(Me-amd)2* → Ru(CH3NC(CH3)NCH2)(Me-amd)* + H*", "rev-vdW-DF2": [-0.36, 0.68, 7.2, 8.2, 9.0], "r²SCAN+rVV10": [-0.44, 0.68, 7.2, 8.2, 9.0], "optB88-vdW": [-0.24, 0.75, 6.5, 7.6, 8.5], "RPBE": [-0.21, 0.77, 6.2, 7.4, 8.3], "bonds_at_the_saddle": "C–H 1.54 Å", "log10_prefactor": 14.2}, {"step": "Ru(CH3NC(CH3)NCH2)(Me-amd)* → Ru(Me-amd)* + CH3NC(CH3)NCH2*", "rev-vdW-DF2": [0.07, 1.18, 2.1, 4.3, 5.9], "r²SCAN+rVV10": [0.06, 1.28, 1.1, 3.5, 5.2], "optB88-vdW": [0.03, 1.09, 3.1, 5.1, 6.6], "RPBE": [-0.27, 0.91, 5.0, 6.8, 8.0], "bonds_at_the_saddle": "Ru–N 3.27 Å", "log10_prefactor": 14.7}, {"step": "Ru(Me-amd)* → Ru(CH3NC(CH2)NCH3)* + H*", "rev-vdW-DF2": [-0.35, 0.37, 10.3, 10.8, 11.1], "r²SCAN+rVV10": [-0.39, 0.39, 10.1, 10.6, 11.0], "optB88-vdW": [0.43, 9.7, 10.3, 10.7], "RPBE": [-0.34, 0.39, 10.2, 10.7, 11.0], "bonds_at_the_saddle": "C–H 1.45 Å", "log10_prefactor": 14.1}, {"step": "Ru(CH3NC(CH2)NCH3)* → Ru* + CH3NC(CH2)NCH3*", "rev-vdW-DF2": [-0.17, 0.76, 5.3, 6.7, 7.6], "r²SCAN+rVV10": [-0.16, 0.8, 4.8, 6.3, 7.3], "optB88-vdW": [-0.11, 0.8, 4.8, 6.3, 7.3], "RPBE": [-0.09, 0.89, 3.9, 5.5, 6.6], "bonds_at_the_saddle": "Ru–N 2.61 Å", "log10_prefactor": 13.3}, {"step": "CH3NC(CH2)NCH3* → CH3NC(CH2)NCH2* + H*", "rev-vdW-DF2": [-0.21, 0.6, 7.8, 8.7, 9.3], "r²SCAN+rVV10": [-0.27, 0.56, 8.2, 9.0, 9.6], "optB88-vdW": [-0.15, 0.7, 6.7, 7.8, 8.6], "RPBE": [-0.12, 0.73, 6.5, 7.6, 8.4], "bonds_at_the_saddle": "C–H 1.52 Å", "log10_prefactor": 14.0}, {"step": "CH3NC(CH2)NCH2* → CH3NC(CH2)NCH* + H*", "rev-vdW-DF2": [-0.29, 0.47, 9.6, 10.2, 10.7], "r²SCAN+rVV10": [-0.44, 0.42, 10.1, 10.6, 11.0], "optB88-vdW": [-0.18, 0.56, 8.6, 9.4, 10.0], "RPBE": [-0.23, 0.55, 8.6, 9.4, 10.0], "bonds_at_the_saddle": "C–H 1.66 Å", "log10_prefactor": 14.3}, {"step": "CH3NC(CH3)NCH2* → CH3NC(CH3)NCH* + H*", "rev-vdW-DF2": [-0.56, 0.24, 11.1, 11.4, 11.7], "r²SCAN+rVV10": [-0.62, 0.26, 11.0, 11.3, 11.6], "optB88-vdW": [-0.52, 0.27, 10.8, 11.2, 11.5], "RPBE": [-0.54, 0.25, 11.1, 11.4, 11.6], "bonds_at_the_saddle": "C–H 1.56 Å", "log10_prefactor": 13.6}, {"step": "CH3NC(CH2)NCH* → CH3NCCH2* + HCN*", "rev-vdW-DF2": [-0.98, 0.51, 8.6, 9.5, 10.1], "r²SCAN+rVV10": [-0.99, 0.63, 7.4, 8.5, 9.3], "optB88-vdW": [-0.99, 0.51, 8.7, 9.5, 10.2], "RPBE": [-0.98, 0.52, 8.6, 9.5, 10.1], "bonds_at_the_saddle": "N–C 1.83 Å", "log10_prefactor": 14.0}, {"step": "CH3NC(CH3)NCH* → CH3CNCH3* + HCN*", "rev-vdW-DF2": [-0.47, 0.59, 6.9, 7.9, 8.6], "r²SCAN+rVV10": [-0.55, 0.57, 7.1, 8.1, 8.7], "optB88-vdW": [-0.42, 0.65, 6.3, 7.3, 8.1], "RPBE": [-0.24, 0.83, 4.3, 5.7, 6.8], "bonds_at_the_saddle": "N–C 1.92 Å", "log10_prefactor": 13.1}, {"step": "CH3CNCH3* → CH3NCCH2* + H*", "rev-vdW-DF2": [-0.29, 0.42, 9.5, 10.1, 10.5], "r²SCAN+rVV10": [-0.4, 0.39, 9.9, 10.4, 10.8], "optB88-vdW": [-0.2, 0.51, 8.6, 9.3, 9.9], "RPBE": [-0.13, 0.53, 8.4, 9.2, 9.7], "bonds_at_the_saddle": "C–H 1.58 Å", "log10_prefactor": 13.8}, {"step": "CH3NCCH2* → CH3NCCH* + H*", "times": "2", "rev-vdW-DF2": [-0.29, 0.45, 9.8, 10.4, 10.8], "r²SCAN+rVV10": [-0.4, 0.45, 9.8, 10.4, 10.8], "optB88-vdW": [-0.14, 0.56, 8.6, 9.4, 10.0], "RPBE": [-0.2, 0.51, 9.2, 9.9, 10.4], "bonds_at_the_saddle": "C–H 1.57 Å", "log10_prefactor": 14.4}, {"step": "CH3NCCH* → CH2NCCH* + H*", "times": "2", "rev-vdW-DF2": [-0.01, 0.74, 6.0, 7.1, 8.0], "r²SCAN+rVV10": [-0.06, 0.73, 6.1, 7.2, 8.0], "optB88-vdW": [0.05, 0.8, 5.4, 6.6, 7.5], "RPBE": [0.15, 0.87, 4.6, 6.0, 7.0], "bonds_at_the_saddle": "C–H 1.53 Å", "log10_prefactor": 13.6}, {"step": "CH2NCCH* → CHCNCH* + H*", "times": "2", "rev-vdW-DF2": [0.11, 0.74, 7.0, 8.1, 8.9], "r²SCAN+rVV10": [0.0, 0.72, 7.2, 8.3, 9.1], "optB88-vdW": [0.18, 0.77, 6.6, 7.8, 8.6], "RPBE": [0.17, 0.72, 7.1, 8.2, 9.0], "bonds_at_the_saddle": "C–H 1.58 Å", "log10_prefactor": 14.6}, {"step": "CHCNCH* → CHNC* + CH*", "times": "2", "rev-vdW-DF2": [-0.91, 0.69, 6.1, 7.4, 8.2], "r²SCAN+rVV10": [-1.01, 0.7, 6.0, 7.3, 8.2], "optB88-vdW": [-0.78, 0.78, 5.2, 6.6, 7.6], "RPBE": [-0.79, 0.66, 6.4, 7.6, 8.5], "bonds_at_the_saddle": "C–C 1.84 Å", "log10_prefactor": 13.4}, {"step": "CHNC* → CN* + CH*", "times": "2", "rev-vdW-DF2": [-1.52, 0.33, 9.9, 10.5, 10.9], "r²SCAN+rVV10": [-1.68, 0.32, 10.0, 10.6, 11.0], "optB88-vdW": [-1.51, 0.32, 10.0, 10.6, 11.0], "RPBE": [-1.55, 0.3, 10.3, 10.8, 11.2], "bonds_at_the_saddle": "N–C 1.83 Å", "log10_prefactor": 13.4}, {"step": "CO* → CO(g)", "times": "2", "values": "as above"}, {"step": "CH* → C* + H*", "times": "2", "rev-vdW-DF2": [-0.12, 0.9, 5.1, 6.6, 7.6], "r²SCAN+rVV10": [-0.23, 0.88, 5.3, 6.8, 7.8], "optB88-vdW": [-0.03, 1.01, 4.0, 5.7, 6.8], "RPBE": [-0.03, 0.97, 4.4, 6.0, 7.1], "bonds_at_the_saddle": "C–H 1.47 Å", "log10_prefactor": 14.5}, {"step": "CH* + C* → CHC*", "times": "2", "rev-vdW-DF2": [1.05, 1.58, -3.8, -0.8, 1.3], "r²SCAN+rVV10": [1.2, 1.72, -5.2, -2.0, 0.2], "optB88-vdW": [0.97, 1.55, -3.5, -0.6, 1.4], "RPBE": [0.96, 1.52, -3.1, -0.3, 1.7], "bonds_at_the_saddle": "C–C 1.92 Å", "log10_prefactor": 13.1}, {"step": "CHC* → C2* + H*", "times": "2", "values": "as above"}, {"step": "CN* + H* → HCN*", "times": "2", "rev-vdW-DF2": [0.34, 0.84, 4.1, 5.6, 6.8], "r²SCAN+rVV10": [0.49, 0.92, 3.2, 5.0, 6.2], "optB88-vdW": [0.28, 0.84, 4.1, 5.7, 6.8], "RPBE": [0.34, 0.85, 4.0, 5.6, 6.7], "bonds_at_the_saddle": "C–H 1.44 Å", "log10_prefactor": 13.0}, {"step": "HCN* → HCN(g)", "times": "4", "rev-vdW-DF2": [2.44, 2.44, -8.7, -4.2, -1.1], "r²SCAN+rVV10": [2.66, 2.66, -11.1, -6.2, -2.8], "optB88-vdW": [2.3, 2.3, -7.2, -3.0, 0.0], "RPBE": [1.6, 1.6, 0.3, 3.2, 5.2], "log10_prefactor": 17.2}, {"step": "2 H* → H2*, with no saddle by assumption", "times": "7", "values": "as above"}, {"step": "H2* → H2(g)", "times": "7", "values": "as above"}, {"step": "Ru* → Ru(s)", "values": "as above"}]}, "by_thermodynamics": {"about": "Each reactant's most favourable overall reaction by itself or with the film, whatever its rate, among the calculated solids and this network's gases, by rev-vdW-DF2's free energy at 300 °C.", "Ru(Me-amd)2(CO)2": {"reaction": "Ru(Me-amd)2(CO)2(g) → Ru(s) + 9/2 C(s) + CO2(g) + 2 N2(g) + 9/2 CH4(g)", "electronic energy, and free energy at 200, 300 and 400 °C with each gas at 1 bar, in eV": {"rev-vdW-DF2": [-3.36, -7.7, -8.5, -9.28], "r²SCAN+rVV10": [-3.4, -7.74, -8.54, -9.33], "optB88-vdW": [-3.38, -7.72, -8.52, -9.3], "RPBE": [-4.24, -8.58, -9.38, -10.17]}, "agreement": "The functionals agree on the sign at 300 °C, where they differ by up to 0.88 eV, or 10% of its mean size."}, "B2H6": {"reaction": "2 Ru(s) + B2H6(g) → 2 RuB(s) + 3 H2(g)", "electronic energy, and free energy at 200, 300 and 400 °C with each gas at 1 bar, in eV": {"rev-vdW-DF2": [-1.41, -2.73, -2.93, -3.14], "r²SCAN+rVV10": [-1.36, -2.68, -2.88, -3.09], "optB88-vdW": [-1.14, -2.46, -2.66, -2.87], "RPBE": [-1.03, -2.35, -2.55, -2.76]}, "agreement": "The functionals agree on the sign at 300 °C, where they differ by up to 0.38 eV, or 14% of its mean size."}}, "decomposition_in_the_gas": {"method": "Single points in Gaussian bases in our DFT code, on PBE0-D3(BJ) structures, for the single steps that a search with the learned potential OrbMol-v2 found likeliest. Saddles have transition-state theory's rates, and bonds that break without one a ceiling, from rejoining at every collision. The rates are for 10 Pa of the vapour in 100 Pa of N2, and are forward ones alone, so less is lost where the products rejoin. Surfaces, chains and routes of several steps aren't counted, and can be far faster. Against 5 measured rates of silanes' and aluminium alkyls' eliminations at high pressure, the rates were off by a mean factor of 18.1 in ωB97M-V, 19.8 in PBE0-D3(BJ) and 86.0 in r²SCAN-D4. As free-energy barriers, in ωB97M-V, 8 differences between them of over 0.2 eV (0.68 on average) were 29% off, and 100% had the right sign. So ωB97M-V missed our pass mark (tenfold, with differences under 50% off and 85% right in sign). No transition metal's rate was checked, nor the slowing at low pressure. These rates aren't in the simulation.", "Ru(Me-amd)2(CO)2": {"fastest_at_400_°C": "Ru(Me-amd)2(CO)2 → Ru(Me-amd)2(CO) + CO", "log10 of a ceiling on the calculated channels' forward rate per second at 200, 300 and 400 °C": {"ωB97M-V": [0.5, 3.6, 5.7], "PBE0-D3(BJ)": [-1.7, 1.6, 4.0], "r²SCAN-D4": [-1.7, 2.1, 3.8], "ωB97M(2)": [-1.5, 2.0, 4.4], "CCSD(T)": [-0.5, 2.7, 5.0]}}, "B2H6": {"fastest_at_400_°C": "BH3 → BH + H2", "doubts": ["These are the rates of the route through single BH3 alone, and neither the vapour's rate nor a ceiling on it: at 300 °C it's mostly oligomers, which may decompose far faster by themselves.", "The splitting of B2H6 isn't counted as decomposition. In ωB97M-V, under 0.1% of the formula units in 10 Pa are single BH3 at 100 °C, and 12.3% at 400 °C. The total lacks their reactions with each other, and the oligomers' own channels."], "log10 of the calculated channels' forward rate per second at 200, 300 and 400 °C": {"ωB97M-V": [-31.9, -23.5, -17.6], "PBE0-D3(BJ)": [-34.6, -25.7, -19.4], "r²SCAN-D4": [-33.9, -25.1, -19.0], "ωB97M(2)": [-32.9, -24.3, -18.2], "CCSD(T)": [-30.6, -22.4, -16.6]}}}}, "simulated_growth": {"about": "Simulated every 25 °C. Growth is the metal's atoms a nm² in the last cycle, and counts from 0.15. It's unlimited, as in chemical vapour deposition, if it's over 30 or if a dose of the precursor by itself still deposits over a quarter as much after 200 to 1,900 s of it, on the shared steps, which lack any traps or routes that this cycle's add. That deposit may then still be changing, by tenfold or more. What one reactant deposits otherwise is named at about that share, and etching is a net loss of the metal. Such rates assume an endless supply of gas. Self-limited growth needn't be saturated, since the cycle may clear the residues that stop a reactant by itself. A window is where growth is self-limited, the metal's share of the deposit is within 9 at.% of the film's, the precursor doesn't go on depositing with its residues, and no foreign solid is named. One is named only if it's favoured at the end of every dose (in unlimited growth, of the precursor's), among the elements and the incomplete set of compounds, nearly all binary, that were calculated. The face also has to hold over one atom a nm² of each of its foreign elements, even if only in whole ligands, so a solid may be favoured within a window too. Of several, the one that gains most for each of its atoms is named, though another may be more stable. All four functionals put every checked deposition from a halide, a carbonyl or RuO4 too far uphill, by about half of its enthalpy's mean size, so a lack of growth, or etching, may be false even where they agree.", "doubt": "As the precursor lands, a ligand already lets go of much of its hold on the metal, so its binding includes that, and its first barriers aren't those of the whole molecule. Whether a search finds such a form is partly chance, and can make similar precursors' binding differ by over 2 eV. The precursor's carbon has no sink in the model's main runs, so any that stays shuts the face, and limits the growth by assumption. A lack of deposition by the precursor alone, or a window's upper end, is therefore no sign that it's stable. In the other limit, if its carbon can also become graphite with no barrier, which may be too easy, the precursor alone first goes on depositing at 125 °C in rev-vdW-DF2. Only bare C atoms and chains become graphite, so any other fragments can jam the face, and delay that by over 100 K.", "rev-vdW-DF2": {"outcomes": {"50 to 100 °C": "no growth of Ru, with solid BN favoured", "125 to 650 °C": "no growth of Ru, with solid B favoured"}, "°C": [100, 150, 200, 250, 300, 350, 400], "Ru in a cycle": [0.0086, 0, 0, 0, 0, 0, 0], "Ru from the precursor alone, with no sink for its carbon": [0.015, 0, 0, 0, 0, 0, 0], "Ru from the precursor alone, if its residues can form solids, and its carbon graphite, with no barrier": [0.049, 1.7, 23, 120, 560, 2300, 7700], "C left in broken ligands by its first dose": [8.9, 9.7, 14, 15, 15, 14, 13], "at_400_°C_where_the_cycles_give_no_growth": {"left_on_each_nm2": {"B*": 25, "C2*": 6.7, "C*": 0.81}, "most_limiting_step": "The face is still slowly filling with C, of which the doses remove less than they bring."}}, "r²SCAN+rVV10": {"outcomes": {"50 to 150 °C": "no growth of Ru, with solid BN favoured", "175 to 650 °C": "no growth of Ru, with solid B favoured"}, "°C": [100, 150, 200, 250, 300, 350, 400], "Ru in a cycle": [0, 0.0091, 0, 0, 0, 0, 0], "Ru from the precursor alone, with no sink for its carbon": [0, 0.011, 0, 0, 0, 0, 0], "Ru from the precursor alone, if its residues can form solids, and its carbon graphite, with no barrier": [0, 0.053, 2.1, 27, 94, 240, 2000], "still_changing_in_the_last_cycle": "175 °C", "C left in broken ligands by its first dose": [8.9, 8.8, 11, 14, 15, 15, 14], "at_400_°C_where_the_cycles_give_no_growth": {"left_on_each_nm2": {"B*": 25, "C2*": 7.1, "C*": 0.49}, "most_limiting_step": "The face is still slowly filling with C, of which the doses remove less than they bring."}}, "optB88-vdW": {"outcomes": {"50 to 75 °C": "no growth of Ru, with solid BN favoured", "100 to 650 °C": "no growth of Ru, with solid B favoured"}, "°C": [100, 150, 200, 250, 300, 350, 400], "Ru in a cycle": [0, 0, 0, 0, 0, 0, 0], "Ru from the precursor alone, with no sink for its carbon": [0.012, 0, 0, 0, 0, 0, 0], "Ru from the precursor alone, if its residues can form solids, and its carbon graphite, with no barrier": [0.063, 2.7, 32, 400, 3200, 17000, 55000], "C left in broken ligands by its first dose": [9.2, 11, 15, 15, 15, 14, 14], "at_400_°C_where_the_cycles_give_no_growth": {"left_on_each_nm2": {"B*": 25, "C2*": 7.0, "C*": 0.56}, "most_limiting_step": "The face is still slowly filling with C, of which the doses remove less than they bring."}}, "RPBE": {"outcomes": {"50 to 150 °C": "no growth of Ru, with solid BN favoured", "175 to 650 °C": "no growth of Ru, with solid B favoured"}, "°C": [100, 150, 200, 250, 300, 350, 400], "Ru in a cycle": [0, 0, 0, 0, 0, 0, 0], "Ru from the precursor alone, with no sink for its carbon": [0, 0.0063, 0, 0, 0, 0, 0], "Ru from the precursor alone, if its residues can form solids, and its carbon graphite, with no barrier": [0, 0.0067, 0, 0, 0, 0, 0], "C left in broken ligands by its first dose": [4.0, 4.0, 4.7, 4.1, 3.3, 2.6, 1.8], "at_400_°C_where_the_cycles_give_no_growth": {"left_on_each_nm2": {"B*": 25, "C*": 2.8, "N*": 0.24}, "most_limiting_step": "The face is still slowly filling with C, of which the doses remove less than they bring."}}, "rev-vdW-DF2, if every adsorbate crowds every other": {"50 to 125 °C": "no growth of Ru, with solid Ru2B3 favoured", "150 to 175 °C": "no growth of Ru, with solid C favoured", "200 to 225 °C": "no growth of Ru, with solid Ru2B3 favoured", "250 °C": "no growth of Ru, with solid RuB2 favoured", "275 °C": "no growth of Ru, with solid Ru2B3 favoured", "300 to 525 °C": "no growth of Ru, with solid RuB2 favoured", "550 to 650 °C": "no growth of Ru, with solid B favoured"}}, "one_simulated_cycle": {"about": "Cycle 100 of rev-vdW-DF2's simulation at 400 °C, on each nm². Only the largest amounts are given.", "doses": [{"dose": "Ru(Me-amd)2(CO)2", "gases_given_off_less_taken_up": {}, "left_after_its_purge": {"B*": 25, "C2*": 6.7, "C*": 0.81}}, {"dose": "B2H6", "gases_given_off_less_taken_up": {}, "left_after_its_purge": {"B*": 25, "C2*": 6.7, "C*": 0.81}}]}, "simulated_window_up_to_400_°C": {"rev-vdW-DF2": "none", "r²SCAN+rVV10": "none", "optB88-vdW": "none", "RPBE": "none", "agreement": "No functional has one.", "rev-vdW-DF2, if every adsorbate crowds every other": "none"}}